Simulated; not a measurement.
{"formula": "Cu2GeO3", "space_group": "Imm2", "property": "optical response and colour of a metal", "method": {"name": "r²SCAN", "program": "dft", "known_error": "In our tests on 21 metals, its reflectance near 633 nm missed the measured one by 4 percentage points in the median, but by 19 to 28 in copper, TiN and AuAl₂, and in an earlier test by 38 in VN."}, "notes": ["The spectrum is that of independent particles, without local fields or spin–orbit coupling. The free electrons' damping isn't calculated, but taken as 0.1 eV. The transitions between bands are smeared by 0.1 eV, and their lifetimes, which would smooth peaks and dips, are left out.", "A reflectance is a flat surface's at normal incidence, and the colour is that of its mirror reflection in daylight. They and ε are means over polarisations. The film is free-standing and has that mean ε, and the sunlight is AM1.5G. The sphere is far smaller than the wavelength, and a value for a range is a mean over photon energy.", "r²SCAN puts the filled d bands of Cu too high, so any transitions from them begin too low, in a true metal by some tenths of an eV. Correlation, which makes the electrons of a narrow d band heavier, is left out, so the real plasma energies are probably lower.", "The remaining notes are on the crystal's structure and ground state.", "r²SCAN binds monovalent Cu in oxides too weakly against divalent Cu and the metal, by about 0.1 eV for each Cu atom in our test against measurement. So it makes Cu₂O unstable against CuO and Cu, though the real one is stable.", "r²SCAN puts Cu's and Ag's filled d levels too high, so such a compound's gap is typically 0.8 to 1.5 eV too narrow, and can close."], "caution": "Some of these results are doubtful; see the notes after them.", "values": {"unscreened_plasma_energy_of_free_electrons_eV": null, "polarisation_of_plasmon_and_onset": "none, as they are those of the mean ε", "lowest_plasmon_eV": null, "interband_onset_eV": null, "reflectance_percent": {"450 nm": 19, "550 nm": 18, "633 nm": 18, "650 nm": 18}, "permittivity_at_633_nm": {"ε1": 5.6, "ε2": 1.6}, "interband_ε2": {"0.5 eV": 2.0, "0.75 eV": 1.5, "1 eV": 1.3, "1.25 eV": 1.3, "1.5 eV": 1.4, "2 eV": 1.6, "3 eV": 2.3, "5 eV": 3.5}, "colour_CIELAB": {"L*": 49, "a*": 0, "b*": -1, "C*": 1}, "sunlight_absorbed_by_an_opaque_piece_percent": 82, "daylight_through_a_10_nm_film_percent": 79, "width_of_hyperbolic_range_eV": 0.0, "absorption_of_a_small_sphere_in_water_um2_per_um3": {"400 to 700 nm": 5.6, "700 to 1350 nm": 2.3}, "mean_interband_ε2_from_800_to_2500_nm": 1.4}, "structure": {"cell": {"a": 2.997, "b": 10.918, "c": 4.344}, "sites": [["Cu", "4d", 0, 0.28, 0], ["Ge", "2a", 0, 0, 0.032], ["O", "2b", 0, 0.5, 0.3044], ["O", "4d", 0, 0.1342, 0.254]], "relaxed_in": "r²SCAN", "starting_structure": "a calculated one from the Open Quantum Materials Database"}, "ground_state": {"method": "r²SCAN", "program": "dft", "energy_above_hull_meV_per_atom": 200, "magnetic_order": "none"}, "notes_on_the_results": {"notes": ["In this method it is a semimetal, whose few free carriers depend on how the Fermi level is smeared. Their plasma energy comes out about 0.2 eV (0.3 along a, 0.2 along b and 0.2 along c), which is too rough to count as a value, and the plasmon gets none either.", "Up to 8 eV, the mean ε₂ of the transitions between bands has a local peak of 4.9 at 4.6 eV. It is already over 1 at 0.3 eV, the lowest energy that is looked at, so no onset is given.", "The absorption of a small sphere of it in water has no strong, clear peak between 0.5 and 5 eV, but rises to 41 μm² per μm³ by 5 eV. The sphere's plasmon needs ε₁ near −3.5 and a small ε₂.", "The remaining notes are on the crystal's structure and ground state.", "Another structure of this formula, one built by analogy in space group P2_12_12_1, lies 30 meV per atom below the crystal."]}, "run_times": {"this_property": ["r²SCAN single point with independent-particle optics (6 atoms, 800 k-points, 24 empty bands): 9.5 min on 4 vCPUs (AMD EPYC)."]}}